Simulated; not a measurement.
{"formula": "CrAu6Al2", "space_group": "Fmmm", "property": "magnetocrystalline anisotropy and orbital moments", "method": {"name": "r²SCAN with spin–orbit coupling, in the projected form, by second variation, summed by tetrahedra", "program": "dft", "known_error": "On 20 ferromagnetic metals in our tests, given their measured structures and orders, it had the measured easy direction for 16 and the anisotropy constant within a factor of two for 10, but another order can reverse its sign. r²SCAN has no unique form for spins that can tilt. On 60 random magnets with small cells, in the DFT code but with smearing, older PAW data and coarser k-meshes, the spin–orbit part in its multicollinear form, which we trust less, differed from the projected form's by a median of 21%, and had the other sign for 6. In the projected form, second variation came within 10% of self-consistent runs for 56 of the 58 of those that had both."}, "notes": ["With so heavy an element, second variation can be a third off a self-consistent result.", "The anisotropy is for 0 K, and includes the dipolar energy. We haven't tested the orbital moments against measurements.", "An element's sites are numbered as they come in the structure.", "The remaining notes are on the crystal's structure and ground state.", "r²SCAN puts the magnetic metals Cr, Fe and Co too low in energy beside many of their compounds, so one that has been made can seem unstable, most of all where that element is among its competing phases.", "r²SCAN can give a metal moments that are too large, or that the real one lacks, and can choose the wrong order."], "structure": {"cell": {"a": 4.661, "b": 9.044, "c": 14.086}, "sites": [["Cr", "4a", 0, 0, 0], ["Au", "8h", 0, 0.3387, 0], ["Au", "16m", 0, 0.1536, 0.1709], ["Al", "8i", 0, 0, 0.342]], "relaxed_in": "r²SCAN", "starting_structure": "a calculated one from the Alexandria database"}, "values": {"anisotropy_constant_MJ_per_m3": 3.57, "anisotropy_energy_meV_per_magnetic_atom": 3.3, "easy_axis": "c", "hard_axis": "a", "direction_is_clear_of_the_k_point_error": true, "orbital_moments_μB": {"spins along c": {"Cr": -0.031, "Au1": 0.004, "Au2": 0.004}, "spins along b": {"Cr": -0.014, "Au1": 0.001, "Au2": 0.003}}}, "ground_state": {"method": "r²SCAN", "program": "dft", "energy_above_hull_meV_per_atom": 2, "magnetic_order": "antiferromagnetic"}, "notes_on_the_results": {"notes": ["In the calculated order, spins are parallel out to 5.09 Å, and opposed in all of the Cr–Cr pairs at 7.42 Å and in none at 8.33 Å. The real crystal's pattern can be another.", "Spin–orbit coupling is added to the collinear state by second variation. In r²SCAN the spin moments within atomic spheres are Cr ±3.55 μB.", "The easiest direction is c. Spins along b cost 3.31 meV per magnetic atom more, and along a, the hardest, 4.90. The barrier between the first two is K = 3.57 MJ/m³, to within about 0.12 from the k-points and how they are summed.", "In meV per magnetic atom, the energy along b less that along c is made of +3.25 from spin–orbit coupling in second variation with smearing, +0.11 from removing the smearing and −0.05 from the dipolar fields between the atoms (without a sample's shape). Half the change in each element's spin–orbit energy is Cr −0.17, Au +3.24, Al +0.00. That splits what two elements cause together equally between them, and would add up to the first part if second order were exact.", "Orbital moments are means over a site's atoms, projected on orthogonalised (Löwdin) atomic orbitals, in second variation, and positive where parallel to the atom's spin.", "The dipolar part is summed over the spin density of the run without spin–orbit coupling. It leaves out each atom's field on itself, taking an atom to be all the points that lie nearest to it.", "In its projected form, r²SCAN sees the spin density only along the direction that is being tested, so a tilt of the spins away from that direction has no exchange field.", "The finest k-mesh has 1,536 points. The directions' energies are summed on it by tetrahedra, which have no smearing but converge more slowly with the k-mesh. The density, the spin and orbital moments and the elements' shares have a Gaussian smearing of 0.1 eV. The PAW data and the cutoff, of 528 eV, are the defaults of the DFT code."]}, "run_times": {"this_property": ["r²SCAN single point (18 atoms, 192 k-points, spin-polarised): 23 s on 8 vCPUs (Intel Xeon).", "NumPy and SciPy, dipolar sum over the spin density: 7 s on 8 vCPUs (Intel Xeon).", "r²SCAN single point with force-theorem magnetic anisotropy, continued from the converged state (18 atoms, 192 k-points, 1,536-point k-mesh for the non-self-consistent bands, spin-polarised): 7.6 min on 8 vCPUs (Intel Xeon).", "Together these used 65 vCPU-minutes."]}}